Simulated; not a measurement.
{"step": "AlHI2* → AlI2* + H*", "face": "Al₃Ti(110)", "about": "Part of a network of reactions for the thermal atomic layer deposition of Al3Ti on itself. The slab was cut from the crystal at rev-vdW-DF2's lattice (a = 3.833, c = 8.610 Å), and is 8.1 Å thick, with its lowest 57% of atoms held and Al outermost. In rev-vdW-DF2 it had the lowest surface energy of 23 endings of 9 low-index faces that aren't polar, each in its smallest cell, at chemical potentials midway between those of the film's equilibria with its two neighbouring solids. In rev-vdW-DF2's tests of this slab with Cl, CO and an adatom, a finer k-mesh than the energies' moved an energy of adsorption by up to 0.03 eV (1.9%), a wider cell (where the site was the same) by 0.007 eV (0.5%), and more held layers by 0.07 eV (4.5%), where the percentages are of those energies' mean size.", "method": "Plane-wave PAW DFT in our DFT code. rev-vdW-DF2 made the structures and vibrations, from starts that learned potentials proposed, and r²SCAN+rVV10, optB88-vdW and RPBE are single points on those structures. optB88-vdW is close kin to rev-vdW-DF2, so their agreement shows little, and RPBE has no dispersion, so it binds large fragments too weakly. A star marks what is adsorbed. Each fragment is alone in its cell on a clean face, where a film that grows is crowded and rough. Energies are electronic, with no zero-point energy unless they say so. The slab is Al66Ti18, with its lowest 48 atoms held, in a cell of 1.40 nm² by 25 Å, with a dipole correction. Its k-mesh is 2×2 shifted for structures and 3×3 shifted for energies, which are extrapolated from a Gaussian smearing of 0.2 eV. Each energy had a search for lower electronic states. rev-vdW-DF2's also tested for a magnet, and the other methods have spin only where it found one. Wavenumbers are with the slab held still, so by the reduced mass the stretch of a bond to one of its atoms is too low, by up to about half where that atom is much the lighter. Reactants and products are each at their lowest found, and apart, from runs that aren't among those timed here. Free molecules and solids were relaxed in rev-vdW-DF2 too, in cells and meshes of their own, and each method has one cutoff for them and the slab. Atoms count as bonded within 1.22 times the sum of their covalent radii plus 0.1 Å, and hollows of different stacking aren't told apart.", "search": "The learned potential PET-MAD began 18 scans and 40 guesses with the bonds half made, and refined the lowest, which it also tried at 24 other places. Another learned potential climbed from 32 copies of the lowest tops. DFT tried 3 of the lowest paths, and a lower one may exist. Moves between sites and conformers are taken to be faster than the step. One calculator jumped between all these structures, which is the likely cause of any warning on its trajectory's energy.", "known_errors": ["Against 15 barriers of small molecules on Ru, Rh, Ir and NiAl, derived from measurements (three are those of functionals that match molecular beams, one of them RPBE), the mean absolute error was 0.41 eV (46% of the mean size) in rev-vdW-DF2, 0.50 (55%) in r²SCAN+rVV10, 0.35 (39%) in optB88-vdW and 0.16 (18%) in RPBE. On average rev-vdW-DF2 put the 7 from the gas 0.56 eV (77%) too low, the 5 splittings on the surface 0.29 eV (31%) too low and the 3 recombinations 0.28 eV (22%) too high. In rev-vdW-DF2, 29 differences between them of over 0.2 eV (0.87 on average) were 58% off, and 86% had the right sign. So rev-vdW-DF2 missed our pass mark (0.2 eV and 25%, with differences under 50% off and 85% right in sign). RPBE met it. Trends between faces are barely tested. No measured case had a halogen, a precursor or a large ligand, or was on Mo or a silicide.", "In all 26 whole reactions that were checked against tabulated enthalpies (of metal halides, carbonyls and RuO₄), all four methods put the way from the gaseous precursor to the film too far uphill, by a mean 1.6 to 1.9 eV a molecule (47% to 57% of the mean size). Their spread doesn't show this error, and how it's shared among the steps is unknown.", "A random 162 steps were searched again on PET-MAD alone, about three times as hard and from another seed. In rev-vdW-DF2 its top was over 0.1 eV lower (about 14% of a typical barrier) in 24, and that much higher in 11. Only 10 of the lower ones were converged saddles that lead to the products, and those were at most 0.5 eV lower.", "As a test of the program alone, VASP made r²SCAN+rVV10 single points on the same structures for 1099 steps of smaller fragments without spin. Its barriers differed from our DFT code's by a mean 0.004 eV (0.6% of their mean size), and by at most 0.03."], "outcome": "The top is a saddle that was converged on DFT's forces, with a negative curvature along its mode. DFT relaxations from its two sides gave the structures before and after it. Those could stop at 0.05 eV/Å, so either may be a shelf and no true minimum.", "top_above_the_reactants_eV": {"rev-vdW-DF2": 0.4, "r²SCAN+rVV10": 0.44, "optB88-vdW": 0.41, "RPBE": 0.39, "range": "0.05 eV, 12% of their mean size (0.04 eV without RPBE)"}, "top_above_the_free_molecule_eV": {"rev-vdW-DF2": -1.93, "r²SCAN+rVV10": -2.05, "optB88-vdW": -1.86, "RPBE": -1.13, "range": "0.92 eV, 53% of their mean size (0.19 eV without RPBE)", "signs": "agree"}, "reaction_energy_eV": {"rev-vdW-DF2": 0.01, "r²SCAN+rVV10": 0.04, "optB88-vdW": 0.05, "RPBE": 0.06, "range": "0.05 eV, of values near zero (0.04 eV without RPBE)", "signs": "too near zero to tell"}, "rates": {"about": "By transition-state theory, at kT/h over the highest in free energy of the top and the two sides, with no tunnelling, diffusion or count of equivalent paths. Where two fragments meet, a constant is per site, and is to be multiplied by both coverages. The adsorbate's atoms vibrate harmonically on a rigid slab, with imaginary modes and those under 50 cm⁻¹ raised to that, which understates the entropy of what is loosely bound.", "°C": [200, 300, 400], "forward": {"rev-vdW-DF2_zero_point_change_to_the_top_eV": -0.07, "rev-vdW-DF2_prefactor_over_the_top_at_300_°C_per_s": "1.6e+13", "log10_rate_constant_per_s": {"rev-vdW-DF2": [9.6, 10.3, 10.8], "r²SCAN+rVV10": [9.1, 9.9, 10.5], "optB88-vdW": [9.4, 10.2, 10.7], "RPBE": [9.7, 10.4, 10.8], "range": [0.6, 0.5, 0.3], "range_without_RPBE": [0.5, 0.4, 0.3]}}, "backward": {"rev-vdW-DF2_zero_point_change_to_the_top_eV": -0.05, "rev-vdW-DF2_prefactor_over_the_top_at_300_°C_per_s": "1.2e+13", "log10_rate_constant_per_s": {"rev-vdW-DF2": [9.4, 10.1, 10.6], "r²SCAN+rVV10": [9.2, 10.0, 10.5], "optB88-vdW": [9.7, 10.3, 10.8], "RPBE": [10.1, 10.7, 11.1], "range": [0.9, 0.7, 0.6], "range_without_RPBE": [0.5, 0.3, 0.3]}}, "from_the_gas": {"about": "Of an ideal gas that is trapped at every collision, and then either leaves or takes this step, on 15 sites a nm².", "collisions_per_site_and_s_at_10_Pa": [4800.0, 4400.0, 4000.0], "log10_chance_per_collision": {"rev-vdW-DF2": [0.0, 0.0, 0.0], "r²SCAN+rVV10": [0.0, 0.0, 0.0], "optB88-vdW": [0.0, 0.0, 0.0], "RPBE": [0.0, 0.0, 0.0], "range": [0.0, 0.0, 0.0], "range_without_RPBE": [0.0, 0.0, 0.0]}}}, "in_rev-vdW-DF2": {"apart": {"AlHI2*": "Al to 4 Al and 1 Ti; H to 1 Al; I to 1 Al (×2)", "AlI2*": "Al to 4 Al and 1 Ti; I to 1 Al (×2)", "H*": "H to 2 Al and 1 Ti"}, "along_the_path": {"before": {"eV_against_the_top_on_the_structures_mesh": -0.4, "parting_Al1–H2_Å": 1.8, "bonded": "Al to 4 Al and 1 Ti; H to 1 Al; I to 1 Al (×2)"}, "top": {"eV_against_the_top_on_the_structures_mesh": 0.0, "parting_Al1–H2_Å": 2.86, "bonded": "Al to 4 Al and 1 Ti; H to 1 Al; I to 1 Al (×2)"}, "after": {"eV_against_the_top_on_the_structures_mesh": -0.1, "parting_Al1–H2_Å": 3.42, "bonded": "Al to 4 Al and 1 Ti; H to 2 Al; I to 1 Al (×2)"}}, "at_the_top": {"bonds_to_the_slab_Å": {"Al1–Ti(s)": [2.59], "Al1–Al(s)": [2.81, 2.89, 2.91, 2.92], "H2–Al(s)": [1.68], "I3–Al(s)": [2.97], "I4–Al(s)": [2.93]}, "own_bonds_Å": {"Al1–I3": 2.66, "Al1–I4": 2.67}, "bader_charge_e": -1.41, "bader_charges_e": {"Al1": 0.72, "H2": -0.72, "I3": -0.7, "I4": -0.7}, "work_function_eV": {"clean": 4.3, "with_it": 4.51}, "d_band_centre_of_the_bonded_atoms_when_clean_eV": 1.23, "largest_move_of_a_slab_atom_Å": 0.1, "wavenumbers_cm-1": "478i 22 25 35 63 71 95 149 283 307 407 1468", "structure_Å": "Al1 0.00 0.00 1.30; H2 2.20 1.83 1.44; I3 -1.45 1.51 2.94; I4 1.34 -1.66 2.91; Ti(s) -0.05 -0.02 -1.29; Al(s) -1.42 -2.17 -0.03; Al(s) 1.32 2.15 0.05; Al(s) 1.37 -2.21 0.04; Al(s) -1.46 2.19 0.06"}}, "notes": ["No barrier was sought between the gas and its adsorbed state."], "run_times": ["a search for a fragment's poses with the learned potential PET-MAD (88 atoms): 523 s on 16 vCPUs (Intel Xeon).", "a search for a step's saddles with the learned potential PET-MAD (88 atoms): 491 s on 16 vCPUs (AMD EPYC).", "rev-vdW-DF2 search for a saddle and its ends in our DFT code, with the learned potential PET-MAD choosing the steps, 2 runs (88 atoms): 540 to 970 s each on 16 vCPUs (AMD EPYC, Intel Xeon).", "rev-vdW-DF2 relaxation of a slab in our DFT code (84 atoms): 22 s on 16 vCPUs (AMD EPYC).", "rev-vdW-DF2 single point on a slab in our DFT code, with a search for lower electronic states, 3 runs (84 to 88 atoms): 16 to 447 s each on 16 vCPUs (AMD EPYC, Intel Xeon).", "r²SCAN+rVV10 single point on a slab in our DFT code, with a search for lower electronic states, 2 runs (84 to 88 atoms): 87 to 237 s each on 16 vCPUs (AMD EPYC, Intel Xeon).", "optB88-vdW single point on a slab in our DFT code, with a search for lower electronic states, 2 runs (84 to 88 atoms): 23 to 38 s each on 16 vCPUs (AMD EPYC).", "RPBE single point on a slab in our DFT code, with a search for lower electronic states, 2 runs (84 to 88 atoms): 21 to 66 s each on 16 vCPUs (AMD EPYC, Intel Xeon).", "searches for saddles and their ends with a learned potential, and not DFT (88 atoms): 7 s on one shared H100.", "rev-vdW-DF2 force constants of an adsorbate by finite differences in our DFT code (88 atoms): 305 s on 16 vCPUs (Intel Xeon)."]}